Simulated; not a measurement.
{"formula": "SrNbH5", "space_group": "Pnnm", "property": "relaxed structure and formation energy", "method": {"name": "r²SCAN", "program": "dft", "known_error": "On compounds other than oxides and halides in our tests, it missed measured formation enthalpies by 0.06 eV per atom and volumes by 1.6% on average. Its competing phases and elements may have used any of our builds. Put on one zero, their energies agreed within 0.13 meV per atom in nine of ten, but about one magnetic run in fifty ended in another state."}, "notes": ["The hull is built from a list of measured and predicted phases of these elements, in the same method. Most of those were relaxed by a learned potential and then loosely by DFT, which in a few left the potential's cell as it was.", "In our tests the cohesive energies of 22 transition metals missed by 0.4 eV per atom on average, and a compound carries its elements' errors in proportion.", "The formation energy leaves out zero-point energy, which matters with so much hydrogen.", "A label such as H1 counts that element's sites, in the structure's order.", "The crystal's relaxation began in space group Pmn2_1 with 28 atoms in the primitive cell, and ended within 0.03 Å of the higher symmetry of space group Pnnm.", "The formation energy is relative to fcc Sr (ferromagnetic in r²SCAN, unlike the real metal; the moments lower that metal by about 8 meV per Sr atom), bcc Nb and H₂ molecules."], "caution": "Some of these results are doubtful; see the notes after them.", "structure": {"cell": {"a": 4.739, "b": 12.401, "c": 5.301}, "sites": [["Sr", "4g", 0.2425, 0.1515, 0], ["Nb", "4g", 0.2385, 0.4453, 0], ["H", "4e", 0, 0, 0.2493], ["H", "4f", 0, 0.5, 0.2736], ["H", "4g", 0.1648, 0.6021, 0], ["H", "8h", 0.241, 0.8285, 0.2686]], "relaxed_in": "r²SCAN", "before_relaxation": {"source": "a guess, made by putting other elements into another crystal's structure, and relaxing or resizing it with learned potentials", "space_group": "Pmn2_1", "cell": {"a": 5.208, "b": 4.869, "c": 12.317}, "sites": [["Sr", "2a", 0, 0.0196, 0], ["Sr", "2a", 0, 0.4699, 0.3071], ["Nb", "2a", 0, 0.0449, 0.7046], ["Nb", "2a", 0, 0.4951, 0.5996], ["H", "2a", 0, 0.1223, 0.5411], ["H", "2a", 0, 0.4286, 0.76], ["H", "4b", 0.215, 0.7353, 0.152], ["H", "4b", 0.2273, 0.5439, 0.4799], ["H", "4b", 0.2269, 0.9972, 0.825], ["H", "4b", 0.2331, 0.7699, 0.6519]]}}, "values": {"formation_energy_eV_per_atom": -0.438, "energy_above_hull_meV_per_atom": 0, "cohesive_energy_eV_per_atom": 3.28, "band_gap_eV": 0.16, "gap_is_direct": false, "least_direct_gap_eV": 0.28, "density_g_per_cm3": 3.96, "volume_Å3_per_atom": 11.13, "magnetic_order": "none", "dimensions_of_bonding": 3, "is_polar": false, "nearest_neighbours_Å": {"Nb–H": 1.9, "Sr–H": 2.52}, "neighbours": {"Sr": "12 H at 2.52 to 2.84 Å", "Nb": "8 H at 1.90 to 2.00 Å", "H1": "2 Nb at 1.94 Å (94° apart) and 2 Sr at 2.57 Å", "H2": "2 Nb at 1.96 Å (85° apart) and 2 Sr at 2.54 Å", "H3": "2 Nb at 1.98 and 2.00 Å (83° apart) and 2 Sr at 2.76 Å", "H4": "1 Nb at 1.90 Å and 3 Sr (1 at 2.52, 1 at 2.71 and 1 at 2.84 Å)"}, "shortest_distances_of_other_pairs_Å": {"Nb–Nb": 2.64, "Sr–Nb": 3.64}, "lowest_mixture_of_other_formulas": [{"formula": "NbH2", "space_group": "Fm-3m", "share_of_atoms": 0.429, "formation_energy_eV_per_atom": -0.27, "structure_is_from": "the Materials Project"}, {"formula": "SrH2", "space_group": "Pnma", "share_of_atoms": 0.429, "formation_energy_eV_per_atom": -0.661, "structure_is_from": "the Materials Project"}, {"formula": "H2", "share_of_atoms": 0.143}], "energy_above_that_mixture_meV_per_atom": -39}, "notes_on_the_results": {"notes": ["DFT reaches this structure both by itself and after a learned potential has taken the relaxation's first steps. No distortion of lower symmetry was looked for, except any that an order of spins or orbitals brings, so the crystal may be unstable against one.", "With a gap as narrow as this crystal's, r²SCAN can put the wrong valley lowest, as it does in Ge.", "Through its 12 H, Sr shares faces with 4 Nb, edges with 8 Sr and 3 Nb, and corners with 2 Sr. Through its 8 H, Nb shares faces with 4 Sr and 1 Nb, and edges with 3 Sr and 1 Nb.", "No other structure of this formula was found to lie lower.", "No moments survive from a start with parallel spins.", "The band gap is indirect, from a point near k = (0.13, 0.5, 0.5) to a point near k = (0, 0, 0.24). The least direct gap lies at a point near k = (0, 0.02, 0.26). Here k is in the reciprocal axes of the conventional cell.", "In r²SCAN, a gap as narrow as this crystal's is often half the real one, or less."]}, "run_times": {"relaxation_and_ground_state": ["The learned potential PET-MAD, first guess at the structure, which DFT may not use (28 atoms): 15 s on 4 vCPUs (AMD EPYC).", "r²SCAN single point, 4 runs (28 atoms): from 17 s (40 k-points, light settings) to 50 s (40 k-points, spin-polarised, light settings) on 4 vCPUs (Intel Xeon), summing to 2.5 min.", "r²SCAN single point, 2 runs (28 atoms, 128 k-points): 13 to 17 s each on 16 vCPUs (Intel Xeon).", "r²SCAN relaxation, 3 runs (28 atoms): from 19 s (120 k-points, 3 steps) to 47 s (150 k-points, 9 steps) on 16 vCPUs (Intel Xeon), summing to 1.7 min.", "r²SCAN single point with band energies, 6 runs (28 atoms, 80 k-points): from 8 s to 22 s (both of those: bands at 7 k-points) on 16 vCPUs, summing to 94 s.", "Together these used 71 vCPU-minutes."]}}